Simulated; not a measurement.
{"formula": "Zr4MnNi", "space_group": "I422", "property": "electric field gradients and quadrupole couplings", "method": {"name": "r²SCAN", "program": "our DFT code", "known_error": "In our tests on 74 crystals, none a known magnet or with a U, 83 quadrupole couplings lay typically 10% from the measured ones, but small ones can be far off, and in four salts with nearly degenerate d orbitals Fe's Mössbauer splittings were mostly 1.6 to 3 times too large."}, "notes": ["The gradients are for atoms at rest. Vzz is the tensor's principal value of largest size. A coupling is the size of eQVzz/h, for the isotope's tabulated quadrupole moment Q (Stone, IAEA, INDC(NDS)-0833, 2021).", "The gradient at Ni is less sure than the known error says. In our repeats of gradients over 0.3 × 10²¹ V/m² that passed our other checks, our DFT code's and VASP's sizes differed by over a quarter at 17 of 48 sites of Ni and 12 of 44 of Ir, against 4% of all others.", "The remaining notes are on the crystal's structure and ground state.", "r²SCAN can give a metal moments that are too large, or that the real one lacks, and can choose the wrong order."], "caution": "Some of these results are doubtful; see the notes after them.", "structure": {"cell": {"a": 6.61, "c": 5.274}, "sites": [["Zr", "8j", 0.3371, 0.8371, 0.25], ["Mn", "2a", 0, 0, 0], ["Ni", "2b", 0, 0, 0.5]], "relaxed_in": "r²SCAN", "starting_structure": "a calculated one from the Alexandria database"}, "values": {"sites": {"Zr": {"Vzz_1e21_V_per_m2": -7.17, "asymmetry": 0.71, "isotope": "91Zr", "quadrupole_coupling_size_MHz": 30.5, "highest_NQR_line_MHz": 8.47}, "Mn": {"Vzz_1e21_V_per_m2": 2.22, "asymmetry": 0.86, "Vzz_axis": "at right angles to c", "isotope": "55Mn", "quadrupole_coupling_size_MHz": 17.7, "highest_NQR_line_MHz": 4.8}, "Ni": {"Vzz_1e21_V_per_m2": 0.82, "asymmetry": 0.75, "isotope": "61Ni", "quadrupole_coupling_size_MHz": 3.21, "highest_NQR_line_MHz": 1.75}}}, "ground_state": {"method": "r²SCAN", "program": "our DFT code", "energy_above_hull_meV_per_atom": 52, "magnetic_order": "antiferromagnetic"}, "notes_on_the_results": {"notes": ["By Löwdin's projections, Mn's d orbitals hold 5.73 electrons, and dxy + dx²−y² − (dxz + dyz)/2 − dz² is −0.03, with z along the axis of Vzz. These counts move charge from anions to cations, so they compare only between sites with like neighbours, and to about 0.03 electron. A positive imbalance makes Vzz more positive, but uneven p orbitals, which aren't counted, often outweigh it.", "At Zr and Ni, a coarser mesh of k-points may change the gradient by up to a quarter, or by 0.04 × 10²¹ V/m² where it is small.", "The gradients are those of the magnetic state, whose order, uneven filling of the orbitals or slight distortion can give a site a gradient or an asymmetry that the structure's symmetry forbids. Where it makes a site's atoms differ, the largest is given. Vzz runs from −7.17 to +5.22 at Zr. An NQR line leaves out the hyperfine field of that order, which would split it.", "Where the asymmetry is near 1, Vzz's sign and axis say little.", "The remaining notes are on the crystal's structure and ground state.", "In its magnetic order, a distortion strains the crystal by up to 1.8% and shifts atoms by up to 0.03 Å, which is averaged out in the structure that is given."]}, "run_times": {"this_property": ["Our DFT code, r²SCAN single point with electric field gradients, 2 runs (12 atoms, spin-polarised): 38 s (384 k-points) and 83 s (864 k-points) on 16 vCPUs (AMD EPYC).", "Our DFT code, r²SCAN single point (12 atoms, 384 k-points, spin-polarised): 49 s on 16 vCPUs (AMD EPYC).", "Together these used 45 vCPU-minutes."]}}